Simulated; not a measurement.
{"formula": "AlN", "space_group": "P6_3mc", "property": "a dopant's or impurity's charge states, levels and formation energy", "of": {"defect": "interstitial Zn"}, "series": ["Guests between the atoms in AlN (P6_3mc)", "Zn between the atoms in different crystals"], "results": {"r²SCAN": {"method": {"name": "r²SCAN supercell at one k-point, searched from several starting structures in PBEsol, corrected for its size, and set against HSE06's band edges, with the energies of the states that are stable or nearly so from a larger supercell of 156 atoms", "program": "VASP 6.6.1 for the supercells and the alignment of the band edges, and our DFT code for the host's permittivities, gap in HSE06 and competing phases, with our own scripts for the search, the relaxations and the size correction", "known_error": "As it's run here, against 10 measured levels of interstitials (all in Si or Ge), this method was 0.08 eV off on average, or 7% of the gap (18% at worst), where guessing mid-gap is 27% off. Any that it didn't find in the gap (2) count as at its edge. That passed our mark. The tests of the method as it's run here weren't blind: the calculation, and our rules for which values count, were refined after results on those cases had been seen, though nothing was fitted to them. Formation energies were checked only for 8 interstitial 3d metals in Si, and were 0.43 eV (16%) from measured ones on average, and mostly too low.", "formation_energies": "They are VASP's, all lowered by 0.05 eV, which is our DFT code's difference from it on single points at a charge of +2, each with its own elements. That is because VASP's PAW files here are lighter."}, "values": {"host_band_gap_in_HSE06_eV": 5.6, "stable_charges": [2, 0], "transition_levels": [{"charges": "+2/0", "above_valence_band_eV": 3.97, "below_conduction_band_eV": 1.62}], "formation_energy_with_fermi_level_at_valence_band_top_eV": {"+2": 0.59, "+1": 4.68, "0": 8.54, "-1": 14.21, "-2": 20.0, "-3": 26.1}, "formation_energy_with_fermi_level_in_mid_gap_eV": 6.19, "growth_for_these_energies": {"favours_the_defect": "most", "chemical_potentials_from_elements_at_0_K_eV": {"Zn": 0.0}, "in_equilibrium_with": ["elemental Zn"]}, "capture_of_a_carrier": {"charge_before": 0, "captures": "hole", "zero_phonon_line_eV": 3.87, "relaxation_energy_eV": 1.03, "mean_phonon_energy_meV": 72, "huang_rhys_factor": 14.3, "classical_barrier_to_nonradiative_capture_eV": 1.95, "emission_peak_if_radiative_eV": 2.84, "emission_width_at_300_K_eV": 0.68}}, "bader_charges": {"method": "Bader's partition of r²SCAN's density in our DFT code, on VASP's structures and spins, in units of e. They are usually much smaller than formal charges.", "by_the_cell's_charge": {"+2": {"guest": 0.94, "nearest_neighbours": [{"element": "N", "count": 5, "mean_charge": -2.37, "in_the_perfect_crystal": -2.5}]}, "0": {"guest": -0.3, "nearest_neighbours": [{"element": "Al", "count": 1, "mean_charge": 2.46, "in_the_perfect_crystal": 2.5}, {"element": "N", "count": 1, "mean_charge": -2.33, "in_the_perfect_crystal": -2.5}]}}}, "second_code": {"method": "Our DFT code repeated the stable states in r²SCAN as single points on VASP's structures and spins, with its own PAW files and its own energies of the elements. It then searched each for a lower electronic state, with the spin free and the atoms held. The structures, the band edges, any change in a larger supercell and any hydrogen-like estimate are taken from the first calculation, so those aren't checked.", "levels_above_valence_band": {"(+2/0)": {"VASP_eV": 3.97, "dft_eV": 3.98, "difference_as_percent_of_the_gap": 0.2}}, "formation_energy_from_the_elements_in_mid_gap": {"VASP_eV": 6.24, "dft_eV": 6.19, "difference_as_percent": -0.8}, "search_by_charge": {"+2": "It found no state more than 0.05 eV lower.", "0": "It found no state more than 0.05 eV lower."}}, "g0w0": {"method": "Our DFT code ran G₀W₀ from r²SCAN, without spin–orbit coupling, on the host's own cell, with a k-mesh of 5×5×3, and on the defect's closed shells, with the supercell's 64 sites and one k-point. A closed shell's quasiparticle gives the level with the atoms held, and our own code corrects that for the cell's size, taking its charge as a point. VASP's energy of the relaxation that follows is added where an electron leaves, and subtracted where one arrives. A level that takes several electrons at once is the mean of its steps. These levels weren't converged in the cell's size or checked against measurements, and a d or f level can depend strongly on the functional from which G₀W₀ starts.", "host's_gap_eV": 6.4, "levels": {"(+2/0)": {"r²SCAN's_level_as_percent_of_HSE06's_gap": 71, "G₀W₀'s_level_above_its_valence_band_eV": 4.28, "as_percent_of_its_gap": 67, "steps": [{"from_charge": 2, "to_charge": 1, "G₀W₀'s_level_with_the_atoms_held_eV": 5.59, "r²SCAN's_relaxation_energy_eV": 1.16, "change_in_a_larger_supercell_eV": 0.04}, {"from_charge": 0, "to_charge": 1, "G₀W₀'s_level_with_the_atoms_held_eV": 3.0, "r²SCAN's_relaxation_energy_eV": 1.03, "change_in_a_larger_supercell_eV": 0.07}]}}}}, "HSE06": {"method": {"name": "HSE06 supercell at one k-point, with the atoms relaxed from where r²SCAN left them after a search in PBEsol, and corrected for its size, with r²SCAN's changes of energy in a larger supercell of 156 atoms", "program": "Our DFT code, after the semilocal runs in VASP 6.6.1, with our own scripts for the search, the relaxations and the size correction", "known_error": "As it's run here, against 9 measured levels of interstitials (all in Si or Ge), this method was 0.13 eV off on average, or 12% of the gap (28% at worst), where guessing mid-gap is 26% off. Any that it didn't find in the gap (2) count as at its edge. That missed our pass mark, since it lacked over a fifth of the levels. It gave no value for 1 more. The tests of the method as it's run here weren't blind: the calculation, and our rules for which values count, were refined after results on those cases had been seen, though nothing was fitted to them."}, "values": {"host_band_gap_eV": 5.6, "stable_charges": [2, 0, -1], "transition_levels": [{"charges": "+2/0", "above_valence_band_eV": 3.98, "below_conduction_band_eV": 1.61}, {"charges": "0/-1", "above_valence_band_eV": 5.6, "below_conduction_band_eV": 0.0}]}}, "DD-RSH-CAM": {"method": {"name": "DD-RSH-CAM supercell at one k-point, with the atoms relaxed from where r²SCAN left them after a search in PBEsol, and corrected for its size, with r²SCAN's changes of energy in a larger supercell of 156 atoms", "program": "Our DFT code, after the semilocal runs in VASP 6.6.1, with our own scripts for the search, the relaxations and the size correction", "known_error": "As it's run here, against 9 measured levels of interstitials (all in Si or Ge), this method was 0.23 eV off on average, or 20% of the gap (54% at worst), and mostly too high, where guessing mid-gap is 26% off. Any that it didn't find in the gap (2) count as at its edge. That missed our pass mark, since it lacked over a fifth of the levels. It gave no value for 1 more. The tests of the method as it's run here weren't blind: the calculation, and our rules for which values count, were refined after results on those cases had been seen, though nothing was fitted to them."}, "values": {"host_band_gap_eV": 6.4, "stable_charges": [2, 0, -1], "transition_levels": [{"charges": "+2/0", "above_valence_band_eV": 4.74, "below_conduction_band_eV": 1.66}, {"charges": "0/-1", "above_valence_band_eV": 6.27, "below_conduction_band_eV": 0.13}]}}}, "agreement": "The functionals r²SCAN, HSE06 and DD-RSH-CAM agree that this defect can turn positive (a donor level), but not on whether it can also turn negative (an acceptor level): in r²SCAN it is stable at a charge of +2 and 0; in HSE06 and DD-RSH-CAM at +2, 0 and −1. A level counts here however deep it is, and needn't dope the crystal. Of the levels that can be compared, (+2/0) differs most: r²SCAN, HSE06 and DD-RSH-CAM put it 71%, 71% and 74% of the way up their gaps, and differ by 3% of the gap. These results aren't independent: the hybrids start from r²SCAN's structures and spins, or from each other's, and try no other charge, and r²SCAN takes HSE06's band edges.", "formation_energy_from_the_elements_in_mid_gap": {"about": "The guest comes from its element at 0 K, and any atom that it replaces returns to its own, so no compound limits their chemical potentials. The Fermi level is in the middle of HSE06's gap, and each method has its own lowest charge there. The elements have r²SCAN's structures and magnetic orders in each method, but for weak moments and moves worth under 0.05 eV, and any change that r²SCAN found in a larger supercell is added in each. Unless it's noted otherwise, the r²SCAN and rev-vdW-DF2 values are VASP's, shifted by our DFT code's difference from it on single points in r²SCAN. The HSE06 value comes from the same code and supercells as its levels, with no dispersion forces. The rev-vdW-DF2 value comes from single points in VASP on r²SCAN's structures and spins, at each charge within 0.5 eV of the lowest in r²SCAN. HSE06's and rev-vdW-DF2's formation energies haven't been checked against measurements.", "r²SCAN": {"program": "VASP, shifted towards our DFT code", "charge": 2, "energy_eV": 6.19}, "HSE06": {"program": "our DFT code", "charge": 2, "energy_eV": 6.23, "by_charge_with_fermi_level_at_valence_band_top_eV": {"+2": 0.64, "0": 8.6, "−1": 14.2}}, "rev-vdW-DF2": {"program": "VASP, shifted towards our DFT code", "charge": 2, "energy_eV": 6.36}, "agreement": {"on_the_sign": "they agree", "spread_eV": 0.17, "spread_as_percent_of_the_mean_size": 3}}, "explaining_quantities": {"about": "These are for the first supercell, and the charges that came out stable, except those whose energy is only an estimate. Each functional relaxes from the last one's structure, and stops once it's predicted to gain under 8 meV more (16 in r²SCAN, after its first step), so distances may be a few hundredths of an Å off its own minimum, or still the last one's. One k-point can split bonds that should be equal, by as much as 6% for a soft centre in a narrow gap, and so a splitting of that size doesn't show a real distortion. A guest's move off its site may be false too. Orbitals are Kohn–Sham ones at the supercell's one k-point, which misses the band edges, and count from that functional's own valence-band top with no correction for the cell's charge, so they aren't transition levels. The nearest atoms needn't all be bonded.", "host_band_edges_on_r²SCAN's_structure_with_the_mean_potentials_aligned": {"r²SCAN": {"valence_band_top_eV": 0.0, "conduction_band_bottom_eV": 4.91}, "HSE06": {"valence_band_top_eV": -0.65, "conduction_band_bottom_eV": 4.95}}, "host_static_permittivity_in_r²SCAN_principal_values": [7.8, 7.8, 9.2], "r²SCAN": {"moments_and_shares": "within VASP's atomic spheres", "by_charge": {"+2": {"no_atom_moved_in_this_functional": true, "nearest_atoms_Å": {"N": [1.88, 2.18, 2.19, 2.25, 2.26], "Al": [2.32]}, "largest_move_of_a_host_atom_Å": 0.96, "the_cell's_moment_μB": 0, "highest_filled_orbital": {"eV": -0.11, "percent_on_the_guest": 6}, "lowest_empty_orbital": {"eV": 4.9, "percent_on_the_guest": 36}}, "0": {"nearest_atoms_Å": {"N": [1.91, 2.33, 2.34], "Al": [2.22, 2.35, 2.35]}, "largest_move_of_a_host_atom_Å": 0.87, "the_cell's_moment_μB": 0, "highest_filled_orbital": {"eV": 2.76, "percent_on_the_guest": 38}, "lowest_empty_orbital": {"eV": 5.35, "percent_on_the_guest": 26}}}}, "HSE06": {"moments_and_shares": "Hirshfeld's and Voronoi's, in our DFT code", "by_charge": {"+2": {"nearest_atoms_Å": {"N": [1.88, 2.18, 2.18, 2.25, 2.26], "Al": [2.34]}, "largest_move_of_a_host_atom_Å": 0.98, "the_cell's_moment_μB": 0, "highest_filled_orbital": {"eV": -0.13, "percent_on_the_guest": 3}, "lowest_empty_orbital": {"eV": 5.83, "percent_on_the_guest": 19}}, "0": {"nearest_atoms_Å": {"N": [1.9, 2.31, 2.31], "Al": [2.25, 2.35, 2.36]}, "largest_move_of_a_host_atom_Å": 0.88, "the_cell's_moment_μB": 0, "highest_filled_orbital": {"eV": 3.09, "percent_on_the_guest": 30}, "lowest_empty_orbital": {"eV": 6.16, "percent_on_the_guest": 13}}, "-1": {"nearest_atoms_Å": {"N": [1.84], "Al": [2.14, 2.47, 2.47]}, "largest_move_of_a_host_atom_Å": 1.05, "the_cell's_moment_μB": 1, "moment_on_the_guest_μB": 0.24, "highest_filled_orbital": {"eV": 4.44, "percent_on_the_guest": 28}, "lowest_empty_orbital": {"eV": 5.74, "percent_on_the_guest": 27}}}}, "DD-RSH-CAM": {"moments_and_shares": "Hirshfeld's and Voronoi's, in our DFT code", "by_charge": {"+2": {"nearest_atoms_Å": {"N": [1.89, 2.18, 2.18, 2.24, 2.25], "Al": [2.35]}, "largest_move_of_a_host_atom_Å": 0.99, "the_cell's_moment_μB": 0, "highest_filled_orbital": {"eV": -0.13, "percent_on_the_guest": 3}, "lowest_empty_orbital": {"eV": 6.86, "percent_on_the_guest": 13}}, "0": {"nearest_atoms_Å": {"N": [1.9, 2.3, 2.3], "Al": [2.25, 2.35, 2.35]}, "largest_move_of_a_host_atom_Å": 0.89, "the_cell's_moment_μB": 0, "highest_filled_orbital": {"eV": 3.34, "percent_on_the_guest": 30}, "lowest_empty_orbital": {"eV": 7.1, "percent_on_the_guest": 10}}, "-1": {"nearest_atoms_Å": {"N": [1.85], "Al": [2.13, 2.48, 2.48]}, "largest_move_of_a_host_atom_Å": 1.05, "the_cell's_moment_μB": 1, "moment_on_the_guest_μB": 0.23, "highest_filled_orbital": {"eV": 4.71, "percent_on_the_guest": 28}, "lowest_empty_orbital": {"eV": 6.76, "percent_on_the_guest": 27}}}}}, "structure": {"host": {"relaxed_in": "r²SCAN", "relaxed_by": "our DFT code", "cell": {"a": 3.107, "c": 4.979}, "sites": [["Al", "2b", "1/3", "2/3", 0], ["N", "2b", "1/3", "2/3", 0.3816]], "starting_structure": "a measured one from the Crystallography Open Database"}, "defect_in_r²SCAN": {"supercell_vectors_Å": [[7.768, 2.691, -4.979], [-1.554, 8.072, -4.979], [7.768, 2.691, 4.979]], "the_16_nearest_atoms_from_the_guest_by_charge_Å": {"+2": [["N", -0.01, 1.25, 1.41], ["N", 1.52, 0.35, -1.52], ["N", -1.53, 0.35, -1.52], ["N", 1.51, -1.35, 0.98], ["N", -1.54, -1.34, 0.98], ["Al", -0.01, 1.41, -1.84], ["Al", -1.63, -1.5, -0.98], ["Al", 1.63, -1.51, -0.98], ["Al", 1.63, 0.42, 1.81], ["Al", -1.66, 0.42, 1.81], ["N", -0.01, -2.31, -1.49], ["Al", -0.02, -2.3, 1.63], ["Al", 3.08, 1.27, -0.88], ["Al", -3.09, 1.28, -0.87], ["Al", -0.01, 3.08, 1.65], ["N", 3.09, 1.27, 1.03]], "0": [["N", 0.0, 1.04, 1.59], ["Al", -0.03, 0.97, -2.0], ["N", 1.55, -1.56, 0.77], ["N", -1.56, -1.56, 0.78], ["Al", 1.71, 0.18, 1.61], ["Al", -1.72, 0.18, 1.6], ["Al", -1.53, -1.53, -1.24], ["Al", 1.53, -1.55, -1.25], ["N", 1.72, 0.15, -2.06], ["N", -1.77, 0.15, -2.07], ["Al", -0.01, -2.51, 1.35], ["N", -0.01, -2.52, -1.79], ["Al", -0.02, 2.89, 1.45], ["N", 3.1, 1.07, 0.74], ["N", -3.11, 1.07, 0.73], ["N", -0.03, 2.86, -1.88]]}}}, "notes": {"on all the methods": ["Charges from +2 to −4 were calculated, in a supercell of 64 atoms whose images lie 9.6 Å apart. There, at one mean-value k-point, away from Γ, VASP relaxed 81 defect structures with PBEsol, and then, with r²SCAN, the best at each charge that the defect held. A relaxation stops, often at its first step in the second functional, once it is predicted to gain under 4 meV more in the first or 8 meV in the second (16 after its first step), and that gain is counted. One that runs out of steps may have up to 50 meV left. The size correction (after Kumagai and Oba) uses a static permittivity of 7.8 to 9.2 by axis. Of the structures in PBEsol, 40 began from random places, at charges of +2, +1, 0 and −1. Where PBEsol left other forms near the best there, the lowest few were relaxed in r²SCAN too. Last, 14 in PBEsol began from the best structure of a nearby charge, which led to a lower state at a charge of −2 and −3. That stage, with its finds carried to nearby charges, lowered the first supercell's own state by 0.80 eV at −2 and 0.17 eV at −3. Since the first supercell's size can decide between close structures, one more of them, at a charge of −1, was relaxed in r²SCAN in a larger one too. No clearly lower state came of that.", "Only its likeliest places and some random ones were calculated, so a lower one may have been missed.", "A guest that takes a host atom's site, and leaves that atom between the others, can count as this defect too, but the search often misses such forms. The values aren't compared with those of the two as separate defects, which may cost less.", "Only the nearest neighbours are listed, so longer bonds may be left out.", "Every value leaves out spin–orbit coupling, which in r²SCAN hardly changes the host's gap.", "The host was relaxed with its symmetry kept. On a coarser k-mesh that both codes took, VASP's gap with the supercell's PAW files differs from our DFT code's in HSE06 by −0.013 eV (−0.2%), and in DD-RSH-CAM by −0.056 eV (−0.9%). The conduction-band bottom is set by our DFT code's gap, so depths below it from VASP's cells would change by as much against VASP's own.", "DD-RSH-CAM's share of exact exchange comes from the electronic permittivity in r²SCAN, and wasn't made self-consistent. Fitted to the screening in the random-phase approximation on r²SCAN's bands, its inverse range is 1.43 Å⁻¹.", "The search can still miss a lower structure. In 91 settled defects of a random sample, twelve further random starting structures at each charge that they held lowered the least energy at some Fermi level by over 0.1 eV in 11, in r²SCAN's first supercell. The median of those falls was 0.4 eV (17% of the gap), and the largest 1.9 eV. Counting unstable charges too, 27 of 424 states fell by over 0.1 eV. This record's values include no such further random structures.", "At a charge of −3, the search's last stage replaced its earlier state, for a gain of under 0.5 eV. That earlier state could still be the lower in a larger supercell or a hybrid.", "To scale any error here, 0.1 eV is 1.8% of this crystal's gap in HSE06. The tests and other runs of ours that the methods' notes cite mostly used earlier builds of the programs."], "on r²SCAN": ["Aligned by the mean electrostatic potential, HSE06's valence-band top lies 0.65 eV below r²SCAN's, and its conduction-band bottom 0.04 eV above r²SCAN's, whose gap is 4.91 eV with the supercell's settings. Unless it is said below, a deep level stays put while those edges move, so its depth changes by that edge's shift.", "With r²SCAN, VASP also relaxed the states that are stable or nearly so in a larger supercell, of 156 atoms whose images lie 12.3 Å apart, and corrected them likewise. That changed their energies by −0.02 eV at +2, +0.02 eV at +1, +0.09 eV at 0, +0.34 eV at −1 and +0.49 eV at −2. The results include those changes, while the structures and the relaxation that follows a capture are the first cell's. Any other charge takes the change of the nearest one that was repeated. Counting from the valence-band top, the first cell alone gave (+2/0) at 3.92 eV; (0/−1) at 5.42 eV.", "The level (+2/0) takes more than one electron at once (negative U), and there the charge +1 lies 0.11 eV higher. No negative state was found to be stable in the gap (though the crossing (0/−1) lies only 0.07 eV inside the conduction band).", "At a charge of +2, it has 5 N at 1.88 to 2.26 Å, and one Al atom has moved 1.0 Å away from it. At a charge of 0, it has 1 N at 1.91 Å and 1 Al at 2.22 Å, and one N atom has moved 0.9 Å away from it.", "At a charge of 0 the defect can capture a hole from the valence-band top, which frees 3.87 eV. The atoms then move, by 2.0 amu^½ Å in mass-weighted distance, and give 1.03 eV to phonons, so the emission peaks at 2.84 eV. Of that relaxation, 0.27 eV is the correction for the cell's size, mostly for the ions' polarisation beyond it. The motion and its forces are only those within the cell. By the forces that set off that motion, the phonons' mean energy is 72 meV, and so the Huang–Rhys factor is 14. That makes the band 0.64 eV wide at half its height in the cold, and 0.68 eV at 300 K. The two states' parabolas cross 2.0 eV up, which is the classical barrier to capture without light. Any error in HSE06's gap passes into these energies. This capture is at the level (+1/0), 3.87 eV above the valence-band top and 1.73 eV below the conduction-band bottom. That isn't among the levels above, since the state at a charge of +1 misses being stable by 0.11 eV where it comes nearest. In that state, with one unpaired electron and 54% of the atoms' spin on one Zn and one N, it has 3 N at 1.89 to 2.29 Å and 1 Al at 2.29 Å, and one Al atom has moved 0.9 Å away from it. Stiff modes rule the phonons' mean energy, so the Huang–Rhys factor is a lower bound. In our tests of an earlier version of this method in GaN, emission peaks were 0.15 to 0.9 eV too low, or 4 to 26% of its gap.", "With the Fermi level at the valence-band top, the formation energy is 32.08 eV at a charge of −4. By these runs that charge is never stable, and in a larger cell the defect may not keep it.", "HSE06 often makes so wide a gap too narrow, by a few tenths of an eV or, in the widest, by over 2 eV, so levels may lie further from one edge or both than is given, and one just inside the true gap may be missed. The edges' error also passes into the formation energies of charged states, and of those with a shallow or localised carrier.", "The chemical potentials rest on energies at 0 K in r²SCAN, by our DFT code, of the elements, the host and any competing phases, each relaxed within its symmetry and searched for lower magnetic states in small cells. Those phases were picked from lists of known and predicted crystals by earlier calculations and learned potentials' estimates, so one may have been missed. Unmeasured cells that seem to be only the host with a little of the guest weren't counted."], "on HSE06": ["Our DFT code then relaxed the perfect cell and eight of the defect's structures in HSE06, on the same lattice. The perfect cell's atoms hardly moved. The valence-band top and the gap of 5.60 eV are HSE06's by our DFT code for the crystal's own cell, whose atoms were relaxed likewise, but on a k-mesh and with its symmetry kept. That hardly changed the gap.", "At each structure's end our DFT code searched for a lower electronic state, with the net spin free. The atoms were held in that search, so it can miss a state that is lower only once they have moved. For the states that count it found none more than 0.03 eV lower.", "With r²SCAN, VASP also relaxed the states that are stable or nearly so in a larger supercell, of 156 atoms whose images lie 12.3 Å apart, and corrected them likewise. That changed their energies by −0.02 eV at +2, +0.02 eV at +1, +0.09 eV at 0, +0.34 eV at −1 and +0.49 eV at −2. HSE06 wasn't run in that cell, and its energies at those charges are given the same changes. Any other charge takes the change of the nearest one that was repeated.", "As the Fermi level rises through the gap, the defect's charge goes from +2 to 0, then −1. (+2/0) lies 3.98 eV above the valence-band top and 1.61 eV below the conduction-band bottom. It takes more than one electron at once (negative U), and there the charge +1 lies 0.17 eV higher. (0/−1) lies 5.60 eV above the valence-band top and 0.00 eV below the conduction-band bottom.", "Counting from the valence-band top, the study from r²SCAN's energies, in the same gap, has (+2/0) at 3.97 eV.", "At a charge of +2, it has 5 N at 1.88 to 2.26 Å, and one Al atom has moved 1.0 Å away from it. At a charge of 0, it has 3 N at 1.90 to 2.31 Å and 1 Al at 2.25 Å, and one N atom has moved 0.9 Å away from it. At a charge of −1, with one unpaired electron, it has 1 N at 1.84 Å and 1 Al at 2.14 Å, and one N atom has moved 1.0 Å away from it.", "At a charge of −4 it can rearrange, but the best such structure that was found misses being stable by 0.76 eV where it comes nearest: it has 1 N at 1.92 Å and 4 Al at 2.14 to 2.24 Å, and one N atom has moved 2.0 Å away from it.", "The defect's own relaxation in HSE06 gained 0.01 eV at +2, 0.01 eV at +1, 0.01 eV at 0, 0.01 eV at −1, 0.01 eV at −2, 0.01 eV at −3 and 0.02 eV at −4.", "The following capture's numbers are only for information, and aren't settled, since one of its two states isn't counted as stable. At a charge of 0 the defect can capture a hole from the valence-band top, which frees 3.82 eV. The atoms then move, by 2.1 amu^½ Å in mass-weighted distance, and give 1.01 eV to phonons, so the emission peaks at 2.81 eV. Of that relaxation, 0.28 eV is the correction for the cell's size, mostly for the ions' polarisation beyond it. The motion and its forces are only those within the cell. By the forces that set off that motion, the phonons' mean energy is 72 meV, and so the Huang–Rhys factor is 14. That makes the band 0.63 eV wide at half its height in the cold, and 0.67 eV at 300 K. The two states' parabolas cross 2.0 eV up, which is the classical barrier to capture without light. Any error in HSE06's gap passes into these energies. This capture is at the level (+1/0), 3.82 eV above the valence-band top and 1.78 eV below the conduction-band bottom. That isn't among the levels above, since the state at a charge of +1 misses being stable by 0.17 eV where it comes nearest. In that state, with one unpaired electron and 53% of the atoms' spin on one Zn and two N, it has 3 N at 1.89 to 2.27 Å, and one Al atom has moved 0.9 Å away from it.", "The level (0/−1) lies so near the conduction-band bottom that the charge −1 may not be stable. HSE06 often makes so wide a gap too narrow, by a few tenths of an eV or, in the widest, by over 2 eV, so levels may lie further from one edge or both than is given, and one just inside the true gap may be missed."], "on DD-RSH-CAM": ["Our DFT code then relaxed the perfect cell and eight of the defect's structures in DD-RSH-CAM, on the same lattice. The perfect cell's atoms hardly moved. The valence-band top and the gap of 6.40 eV are DD-RSH-CAM's by our DFT code for the crystal's own cell, whose atoms were relaxed likewise, but on a k-mesh and with its symmetry kept. That hardly changed the gap. DD-RSH-CAM's share of exact exchange falls from 100% at short range to 24% at long range, which is the inverse of the crystal's electronic permittivity, and is half way between at 0.3 Å.", "At each structure's end our DFT code searched for a lower electronic state, with the net spin free. The atoms were held in that search, so it can miss a state that is lower only once they have moved. For the states that count it found none more than 0.03 eV lower.", "With r²SCAN, VASP also relaxed the states that are stable or nearly so in a larger supercell, of 156 atoms whose images lie 12.3 Å apart, and corrected them likewise. That changed their energies by −0.02 eV at +2, +0.02 eV at +1, +0.09 eV at 0, +0.34 eV at −1 and +0.49 eV at −2. DD-RSH-CAM wasn't run in that cell, and its energies at those charges are given the same changes. Any other charge takes the change of the nearest one that was repeated.", "As the Fermi level rises through the gap, the defect's charge goes from +2 to 0, then −1. (+2/0) lies 4.74 eV above the valence-band top and 1.66 eV below the conduction-band bottom. It takes more than one electron at once (negative U), and there the charge +1 lies 0.17 eV higher. (0/−1) lies 6.27 eV above the valence-band top and 0.13 eV below the conduction-band bottom.", "Counting from the valence-band top, the study from r²SCAN's energies, in HSE06's gap of 5.6 eV, has (+2/0) at 3.97 eV. That puts (+2/0) 1.62 eV below HSE06's conduction-band bottom.", "At a charge of +2, it has 5 N at 1.89 to 2.25 Å, and one Al atom has moved 1.0 Å away from it. At a charge of 0, it has 3 N at 1.90 to 2.30 Å and 1 Al at 2.25 Å, and one N atom has moved 0.9 Å away from it. At a charge of −1, with one unpaired electron, it has 1 N at 1.85 Å and 1 Al at 2.13 Å, and one N atom has moved 1.0 Å away from it.", "At a charge of −4 it can rearrange, but the best such structure that was found misses being stable by 0.52 eV where it comes nearest: it has 1 N at 1.93 Å and 4 Al at 2.16 to 2.24 Å, and one N atom has moved 2.0 Å away from it.", "The defect's own relaxation in DD-RSH-CAM gained 0.02 eV at +2, 0.03 eV at +1, 0.03 eV at 0, 0.02 eV at −1, 0.02 eV at −2, 0.03 eV at −3 and 0.04 eV at −4.", "The following capture's numbers are only for information, and aren't settled, since one of its two states isn't counted as stable. At a charge of 0 the defect can capture a hole from the valence-band top, which frees 4.57 eV. The atoms then move, by 2.1 amu^½ Å in mass-weighted distance, and give 1.09 eV to phonons, so the emission peaks at 3.48 eV. Of that relaxation, 0.29 eV is the correction for the cell's size, mostly for the ions' polarisation beyond it. The motion and its forces are only those within the cell. By the forces that set off that motion, the phonons' mean energy is 74 meV, and so the Huang–Rhys factor is 15. That makes the band 0.67 eV wide at half its height in the cold, and 0.71 eV at 300 K. The two states' parabolas cross 2.8 eV up, which is the classical barrier to capture without light. Any error in DD-RSH-CAM's gap passes into these energies. This capture is at the level (+1/0), 4.57 eV above the valence-band top and 1.83 eV below the conduction-band bottom. That isn't among the levels above, since the state at a charge of +1 misses being stable by 0.17 eV where it comes nearest. In that state, with one unpaired electron and 53% of the atoms' spin on one Zn and two N, it has 3 N at 1.90 to 2.25 Å, and one Al atom has moved 0.9 Å away from it."]}, "run_times": ["HSE06 single point, with a search for lower states, in our DFT code (64 atoms): 76 s on 8 vCPUs (AMD EPYC).", "HSE06 relaxation, with a search for lower states, in our DFT code, 4 runs (64 to 65 atoms): 37 to 1,427 s each on 8 vCPUs (AMD EPYC, Intel Xeon).", "HSE06 band edges of the host in our DFT code, 2 runs (4 atoms): 5 to 7 s each on 16 vCPUs (AMD EPYC, Intel Xeon).", "HSE06 relaxation of the host's own cell in our DFT code (4 atoms): 16 s on 8 vCPUs (Intel Xeon).", "HSE06 relaxation, with a search for lower states, in our DFT code, 5 runs (65 atoms): 11 to 16 s each on one H200.", "DD-RSH-CAM single point, with a search for lower states, in our DFT code (64 atoms): 127 s on 8 vCPUs (AMD EPYC).", "DD-RSH-CAM relaxation, with a search for lower states, in our DFT code, 4 runs (64 to 65 atoms): 60 to 1,533 s each on 8 vCPUs (AMD EPYC, Intel Xeon).", "DD-RSH-CAM band edges of the host in our DFT code (4 atoms): 6 s on 16 vCPUs (AMD EPYC).", "DD-RSH-CAM relaxation of the host's own cell in our DFT code (4 atoms): 20 s on 8 vCPUs (Intel Xeon).", "DD-RSH-CAM relaxation, with a search for lower states, in our DFT code, 5 runs (65 atoms): 15 to 29 s each on one H200.", "HSE06 single point, with a search for lower states, in our DFT code (65 atoms): 10 s on one H200.", "DD-RSH-CAM single point, with a search for lower states, in our DFT code (65 atoms): 14 s on one H200.", "HSE06 single point of a reference in our DFT code (2 atoms): 49 s on 8 vCPUs (AMD EPYC).", "r²SCAN single point, with a search for lower states, in our DFT code, 3 runs (64 to 65 atoms): 32 to 44 s each on 8 vCPUs (AMD EPYC).", "r²SCAN single point of a reference in our DFT code (2 atoms): 8 s on 8 vCPUs (AMD EPYC).", "G₀W₀ of the host in our DFT code (4 atoms): 4 s on 16 vCPUs (AMD EPYC).", "G₀W₀ of a doped supercell in our DFT code, 2 runs (65 atoms): 44 to 63 s each on 16 vCPUs (AMD EPYC)."]}